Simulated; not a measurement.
{"material": "amorphous Hf₀.₇Sc₀.₃O₁.₈₅ on GaN", "family": "amorphous insulators on GaN and silicon carbide", "design": {"channel": "GaN", "host": "Hf", "guest": "Sc", "share": 0.3, "nitrogen": 0}, "what": "one periodic stack of amorphous Hf₀.₇Sc₀.₃O₁.₈₅ and GaN(0001), with two interfaces", "formula": "Ga120Hf28Sc12H18N120O83", "method": "Quenched from the melt with the learned potential PET-MAD, and partly relaxed in r²SCAN with the channel's inner planes held. The barriers use this stack's line-up, HSE06 edges for the channel, and dielectric-dependent PBE0 edges for the vibrating glass. The channel is two mirrored halves, whose backs are capped with hydrogen and face each other across a gap.", "check_against_measurements": {"summary": "Barriers for holes were compared with 18 photoemission values from three groups, mostly of simple oxides on GaN. A change of insulator within one group's values was 0.63 eV off, against 1.03 eV for predicting no change, but among the metal oxides alone it was hardly better than predicting no change. Barriers for electrons failed the same check (1.6 eV off, no better than no change), and oxynitrides, the interface's own dipole and the other properties are unchecked.", "properties": {"barrier for holes": {"bar": "missed, with an error in a change of 0.63 eV, where 0.5 was allowed and predicting no change gives 1.03", "least_change_taken_as_resolved": "0.65 eV"}}, "failed": {"barrier for electrons": "an error in a change of 1.63 eV, against a bar of 0.50 and 1.60 for predicting no change"}}, "known_limit": "Against 12 measured cases on GaN and SiC, ten of this method's conduction edges were within about 0.8 eV, as often high as low. MgO's was about 3 eV too low, and that of an oxide of Al and Ti 1.5 eV too high. So a change in the barrier for electrons between insulators was no better than predicting none.", "caveats": ["By our own rule, a cell is partly crystallised if its cations' strongest Bragg peak is over half a perfect crystal's. Glassy ones have 0.15 to 0.4 of it, and some lie between.", "The hybrid's gaps of these glasses can miss those of real films by about 2 eV either way. Silica's is 9.9 eV against a measured 8.9 (Afanas'ev and Stesmans, 2000), and MgO's barriers on GaN are 2.3 eV for holes and 0.1 for electrons, against a measured 1.2 and 2.8 (Supardan and colleagues, 2019)."], "against_photoemission": "This very pair wasn't compared. In the check's HfO₂ on GaN, the barrier for holes is 0.31 eV above the median of 2 series of measurements (whose values span 1.3 eV). This design may miss by another amount.", "quench_ps": 13.8, "partly_crystallised": false, "strongest_bragg_peak_of_the_cations": 0.238, "barriers_ev": {"electrons": 1.999, "holes": 1.053}, "r2scan_gap_at_one_k_point_ev": 2.431, "largest_force_left_ev_angstrom": 0.129, "structure_from_learned_potential": {"lattice_angstrom": [[9.567, 5.524, 0.0], [-9.567, 5.524, 0.0], [0.0, 0.0, 45.457]], "sites_fractional": [["Ga", 0.9958, 0.4926, 0.6163], ["Ga", 0.1584, 0.8234, 0.6143], ["Ga", 0.9935, 0.9914, 0.6196], ["Ga", 0.1645, 0.325, 0.619], ["Ga", 0.3274, 0.6588, 0.618], ["Ga", 0.3272, 0.1596, 0.6162], ["Ga", 0.4909, 0.4861, 0.6186], ["Ga", 0.6629, 0.825, 0.6183], ["Ga", 0.4941, 0.9918, 0.616], ["Ga", 0.6613, 0.3262, 0.6152], ["Ga", 0.8301, 0.6619, 0.6181], ["Ga", 0.8298, 0.1601, 0.615], ["N", 0.1624, 0.6579, 0.6023], ["N", 0.3281, 0.9926, 0.6026], ["N", 0.1586, 0.1573, 0.6035], ["N", 0.3287, 0.4919, 0.6042], ["N", 0.4959, 0.8248, 0.6036], ["N", 0.4945, 0.3246, 0.6022], ["N", 0.6595, 0.6563, 0.6047], ["N", 0.829, 0.9922, 0.6033], ["N", 0.662, 0.1592, 0.6026], ["N", 0.8297, 0.496, 0.6028], ["N", 0.9921, 0.8282, 0.6031], ["N", 0.9995, 0.3273, 0.6033], ["Ga", 0.1666, 0.6653, 0.5597], ["Ga", 0.3331, 0.9996, 0.5597], ["Ga", 0.1649, 0.1653, 0.5605], ["Ga", 0.3327, 0.4987, 0.5608], ["Ga", 0.4997, 0.8318, 0.5604], ["Ga", 0.4992, 0.3326, 0.5597], ["Ga", 0.6656, 0.6651, 0.5609], ["Ga", 0.8332, 0.9984, 0.5603], ["Ga", 0.6661, 0.1657, 0.5596], ["Ga", 0.8333, 0.5003, 0.56], ["Ga", 0.9983, 0.8333, 0.5601], ["Ga", 0.001, 0.333, 0.5601], ["N", 0.0, 0.5, 0.546], ["N", 0.1667, 0.8333, 0.546], ["N", 0.0, 0.0, 0.546], ["N", 0.1667, 0.3333, 0.546], ["N", 0.3333, 0.6667, 0.546], ["N", 0.3333, 0.1667, 0.546], ["N", 0.5, 0.5, 0.546], ["N", 0.6667, 0.8333, 0.546], ["N", 0.5, 0.0, 0.546], ["N", 0.6667, 0.3333, 0.546], ["N", 0.8333, 0.6667, 0.546], ["N", 0.8333, 0.1667, 0.546], ["Ga", 0.0, 0.5, 0.503], ["Ga", 0.1667, 0.8333, 0.503], ["Ga", 0.0, 0.0, 0.503], ["Ga", 0.1667, 0.3333, 0.503], ["Ga", 0.3333, 0.6667, 0.503], ["Ga", 0.3333, 0.1667, 0.503], ["Ga", 0.5, 0.5, 0.503], ["Ga", 0.6667, 0.8333, 0.503], ["Ga", 0.5, 0.0, 0.503], ["Ga", 0.6667, 0.3333, 0.503], ["Ga", 0.8333, 0.6667, 0.503], ["Ga", 0.8333, 0.1667, 0.503], ["N", 0.1667, 0.6667, 0.4889], ["N", 0.3333, 1.0, 0.4889], ["N", 0.1667, 0.1667, 0.4889], ["N", 0.3333, 0.5, 0.4889], ["N", 0.5, 0.8333, 0.4889], ["N", 0.5, 0.3333, 0.4889], ["N", 0.6667, 0.6667, 0.4889], ["N", 0.8333, 1.0, 0.4889], ["N", 0.6667, 0.1667, 0.4889], ["N", 0.8333, 0.5, 0.4889], ["N", 0.0, 0.8333, 0.4889], ["N", 1.0, 0.3333, 0.4889], ["Ga", 0.1667, 0.6667, 0.4458], ["Ga", 0.3333, 1.0, 0.4458], ["Ga", 0.1667, 0.1667, 0.4458], ["Ga", 0.3333, 0.5, 0.4458], ["Ga", 0.5, 0.8333, 0.4458], ["Ga", 0.5, 0.3333, 0.4458], ["Ga", 0.6667, 0.6667, 0.4458], ["Ga", 0.8333, 1.0, 0.4458], ["Ga", 0.6667, 0.1667, 0.4458], ["Ga", 0.8333, 0.5, 0.4458], ["Ga", 0.0, 0.8333, 0.4458], ["Ga", 1.0, 0.3333, 0.4458], ["N", 0.0, 0.5, 0.4317], ["N", 0.1667, 0.8333, 0.4317], ["N", 0.0, 0.0, 0.4317], ["N", 0.1667, 0.3333, 0.4317], ["N", 0.3333, 0.6667, 0.4317], ["N", 0.3333, 0.1667, 0.4317], ["N", 0.5, 0.5, 0.4317], ["N", 0.6667, 0.8333, 0.4317], ["N", 0.5, 0.0, 0.4317], ["N", 0.6667, 0.3333, 0.4317], ["N", 0.8333, 0.6667, 0.4317], ["N", 0.8333, 0.1667, 0.4317], ["Ga", 0.0, 0.5, 0.3887], ["Ga", 0.1667, 0.8333, 0.3887], ["Ga", 0.0, 0.0, 0.3887], ["Ga", 0.1667, 0.3333, 0.3887], ["Ga", 0.3333, 0.6667, 0.3887], ["Ga", 0.3333, 0.1667, 0.3887], ["Ga", 0.5, 0.5, 0.3887], ["Ga", 0.6667, 0.8333, 0.3887], ["Ga", 0.5, 0.0, 0.3887], ["Ga", 0.6667, 0.3333, 0.3887], ["Ga", 0.8333, 0.6667, 0.3887], ["Ga", 0.8333, 0.1667, 0.3887], ["N", 0.1667, 0.6667, 0.3746], ["N", 0.3333, 1.0, 0.3746], ["N", 0.1667, 0.1667, 0.3746], ["N", 0.3333, 0.5, 0.3746], ["N", 0.5, 0.8333, 0.3746], ["N", 0.5, 0.3333, 0.3746], ["N", 0.6667, 0.6667, 0.3746], ["N", 0.8333, 1.0, 0.3746], ["N", 0.6667, 0.1667, 0.3746], ["N", 0.8333, 0.5, 0.3746], ["N", 0.0, 0.8333, 0.3746], ["N", 1.0, 0.3333, 0.3746], ["H", 0.3333, 1.0, 0.3522], ["H", 0.1667, 0.1667, 0.3522], ["H", 0.3333, 0.5, 0.3522], ["H", 0.5, 0.8333, 0.3522], ["H", 0.6667, 0.6667, 0.3522], ["H", 0.6667, 0.1667, 0.3522], ["H", 0.8333, 0.5, 0.3522], ["H", 0.0, 0.8333, 0.3522], ["H", 1.0, 0.3333, 0.3522], ["Ga", 0.9991, 0.5015, 0.0014], ["Ga", 0.1676, 0.8344, 0.9999], ["Ga", 0.0029, 0.0025, 0.0012], ["Ga", 0.1667, 0.3364, 0.9997], ["Ga", 0.332, 0.6673, 0.0013], ["Ga", 0.3371, 0.1683, 0.9995], ["Ga", 0.5021, 0.5013, 0.0002], ["Ga", 0.6674, 0.8347, 0.0009], ["Ga", 0.5007, 0.0036, 0.9984], ["Ga", 0.6675, 0.3343, 0.9991], ["Ga", 0.8333, 0.6681, 0.0008], ["Ga", 0.8334, 0.1673, 0.9997], ["N", 0.1676, 0.6694, 0.0148], ["N", 0.3359, 0.0019, 0.014], ["N", 0.1704, 0.1702, 0.0134], ["N", 0.3344, 0.5003, 0.0141], ["N", 0.5005, 0.8367, 0.0133], ["N", 0.5013, 0.3347, 0.0137], ["N", 0.6665, 0.6687, 0.0147], ["N", 0.8345, 0.0005, 0.0141], ["N", 0.6675, 0.1686, 0.0134], ["N", 0.831, 0.5003, 0.0141], ["N", 0.0002, 0.8343, 0.0143], ["N", 0.9987, 0.3327, 0.0145], ["Ga", 0.1669, 0.6674, 0.0574], ["Ga", 0.3341, 0.0003, 0.0568], ["Ga", 0.1677, 0.1675, 0.0568], ["Ga", 0.3335, 0.4997, 0.0571], ["Ga", 0.5002, 0.8344, 0.0568], ["Ga", 0.5003, 0.3334, 0.0568], ["Ga", 0.6666, 0.6669, 0.0574], ["Ga", 0.8335, 0.0002, 0.0572], ["Ga", 0.6668, 0.167, 0.0566], ["Ga", 0.8327, 0.4997, 0.0571], ["Ga", 0.0002, 0.8333, 0.0572], ["Ga", 0.9998, 0.3329, 0.0571], ["N", 0.0, 0.5, 0.0712], ["N", 0.1667, 0.8333, 0.0712], ["N", 0.0, 0.0, 0.0712], ["N", 0.1667, 0.3333, 0.0712], ["N", 0.3333, 0.6667, 0.0712], ["N", 0.3333, 0.1667, 0.0712], ["N", 0.5, 0.5, 0.0712], ["N", 0.6667, 0.8333, 0.0712], ["N", 0.5, 0.0, 0.0712], ["N", 0.6667, 0.3333, 0.0712], ["N", 0.8333, 0.6667, 0.0712], ["N", 0.8333, 0.1667, 0.0712], ["Ga", 0.0, 0.5, 0.1143], ["Ga", 0.1667, 0.8333, 0.1143], ["Ga", 0.0, 0.0, 0.1143], ["Ga", 0.1667, 0.3333, 0.1143], ["Ga", 0.3333, 0.6667, 0.1143], ["Ga", 0.3333, 0.1667, 0.1143], ["Ga", 0.5, 0.5, 0.1143], ["Ga", 0.6667, 0.8333, 0.1143], ["Ga", 0.5, 0.0, 0.1143], ["Ga", 0.6667, 0.3333, 0.1143], ["Ga", 0.8333, 0.6667, 0.1143], ["Ga", 0.8333, 0.1667, 0.1143], ["N", 0.1667, 0.6667, 0.1284], ["N", 0.3333, 1.0, 0.1284], ["N", 0.1667, 0.1667, 0.1284], ["N", 0.3333, 0.5, 0.1284], ["N", 0.5, 0.8333, 0.1284], ["N", 0.5, 0.3333, 0.1284], ["N", 0.6667, 0.6667, 0.1284], ["N", 0.8333, 1.0, 0.1284], ["N", 0.6667, 0.1667, 0.1284], ["N", 0.8333, 0.5, 0.1284], ["N", 0.0, 0.8333, 0.1284], ["N", 1.0, 0.3333, 0.1284], ["Ga", 0.1667, 0.6667, 0.1714], ["Ga", 0.3333, 1.0, 0.1714], ["Ga", 0.1667, 0.1667, 0.1714], ["Ga", 0.3333, 0.5, 0.1714], ["Ga", 0.5, 0.8333, 0.1714], ["Ga", 0.5, 0.3333, 0.1714], ["Ga", 0.6667, 0.6667, 0.1714], ["Ga", 0.8333, 1.0, 0.1714], ["Ga", 0.6667, 0.1667, 0.1714], ["Ga", 0.8333, 0.5, 0.1714], ["Ga", 0.0, 0.8333, 0.1714], ["Ga", 1.0, 0.3333, 0.1714], ["N", 0.0, 0.5, 0.1855], ["N", 0.1667, 0.8333, 0.1855], ["N", 0.0, 0.0, 0.1855], ["N", 0.1667, 0.3333, 0.1855], ["N", 0.3333, 0.6667, 0.1855], ["N", 0.3333, 0.1667, 0.1855], ["N", 0.5, 0.5, 0.1855], ["N", 0.6667, 0.8333, 0.1855], ["N", 0.5, 0.0, 0.1855], ["N", 0.6667, 0.3333, 0.1855], ["N", 0.8333, 0.6667, 0.1855], ["N", 0.8333, 0.1667, 0.1855], ["Ga", 0.0, 0.5, 0.2285], ["Ga", 0.1667, 0.8333, 0.2285], ["Ga", 0.0, 0.0, 0.2285], ["Ga", 0.1667, 0.3333, 0.2285], ["Ga", 0.3333, 0.6667, 0.2285], ["Ga", 0.3333, 0.1667, 0.2285], ["Ga", 0.5, 0.5, 0.2285], ["Ga", 0.6667, 0.8333, 0.2285], ["Ga", 0.5, 0.0, 0.2285], ["Ga", 0.6667, 0.3333, 0.2285], ["Ga", 0.8333, 0.6667, 0.2285], ["Ga", 0.8333, 0.1667, 0.2285], ["N", 0.1667, 0.6667, 0.2426], ["N", 0.3333, 1.0, 0.2426], ["N", 0.1667, 0.1667, 0.2426], ["N", 0.3333, 0.5, 0.2426], ["N", 0.5, 0.8333, 0.2426], ["N", 0.5, 0.3333, 0.2426], ["N", 0.6667, 0.6667, 0.2426], ["N", 0.8333, 1.0, 0.2426], ["N", 0.6667, 0.1667, 0.2426], ["N", 0.8333, 0.5, 0.2426], ["N", 0.0, 0.8333, 0.2426], ["N", 1.0, 0.3333, 0.2426], ["H", 0.3333, 1.0, 0.2651], ["H", 0.1667, 0.1667, 0.2651], ["H", 0.3333, 0.5, 0.2651], ["H", 0.5, 0.8333, 0.2651], ["H", 0.6667, 0.6667, 0.2651], ["H", 0.6667, 0.1667, 0.2651], ["H", 0.8333, 0.5, 0.2651], ["H", 0.0, 0.8333, 0.2651], ["H", 1.0, 0.3333, 0.2651], ["O", 0.1411, 0.8093, 0.6543], ["Sc", 0.9751, 0.3946, 0.8664], ["O", 0.012, 0.3505, 0.9085], ["O", 0.8512, 0.0022, 0.9114], ["O", 0.865, 0.8443, 0.8073], ["O", 0.5872, 0.0778, 0.8198], ["O", 0.7912, 0.2694, 0.8454], ["O", 0.9321, 0.2772, 0.7125], ["O", 0.8025, 0.9991, 0.7051], ["O", 0.1715, 0.8605, 0.9604], ["O", 0.4933, 0.8068, 0.7108], ["O", 0.3368, 0.5243, 0.9082], ["O", 0.3524, 0.4815, 0.7109], ["Hf", 0.1757, 0.0016, 0.9355], ["O", 0.186, 0.5388, 0.8533], ["Sc", 0.6663, 0.0013, 0.9339], ["O", 0.8392, 0.3309, 0.7656], ["Sc", 0.4504, 0.1711, 0.7452], ["Hf", 0.6584, 0.0767, 0.8612], ["O", 0.6589, 0.1391, 0.7046], ["O", 0.1962, 0.7849, 0.8584], ["O", 0.3434, 0.2843, 0.7507], ["O", 0.6084, 0.1127, 0.7647], ["O", 0.313, 0.1432, 0.6564], ["Hf", 0.9862, 0.1551, 0.6821], ["Hf", 0.6955, 0.2726, 0.8012], ["Hf", 0.6586, 0.4893, 0.6809], ["O", 0.0115, 0.012, 0.9594], ["O", 0.6696, 0.3308, 0.656], ["O", 0.6657, 0.6695, 0.9115], ["O", 0.8378, 0.8278, 0.7379], ["Hf", 0.1291, 0.6506, 0.8186], ["Hf", 0.3213, 0.019, 0.8565], ["O", 0.9983, 0.788, 0.7075], ["O", 0.5906, 0.8638, 0.7879], ["Hf", 0.8319, 0.8164, 0.6951], ["O", 0.6535, 0.6344, 0.7058], ["O", 0.5952, 0.643, 0.7721], ["Sc", 0.8476, 0.8402, 0.9365], ["O", 0.4788, 0.437, 0.6585], ["Hf", 0.6932, 0.5066, 0.9322], ["O", 0.8323, 0.1678, 0.6563], ["Hf", 0.7665, 0.8583, 0.7731], ["O", 0.15, 0.3434, 0.959], ["Hf", 0.3139, 0.6373, 0.6996], ["O", 0.8308, 0.4864, 0.7023], ["O", 0.2928, 0.9641, 0.813], ["Sc", 0.0948, 0.9566, 0.8069], ["Hf", 0.6589, 0.7578, 0.8715], ["O", 0.0092, 0.5132, 0.9619], ["Hf", 0.0352, 0.6551, 0.6853], ["O", 0.1377, 0.1612, 0.9057], ["Hf", 0.7786, 0.1458, 0.7413], ["O", 0.0553, 0.4482, 0.8064], ["O", 0.4605, 0.2148, 0.849], ["Hf", 0.6158, 0.9488, 0.6834], ["O", 0.5184, 0.2665, 0.7874], ["O", 0.4766, 0.7124, 0.8515], ["O", 0.3513, 0.9585, 0.7553], ["O", 0.3632, 0.4622, 0.8023], ["Hf", 0.1714, 0.3494, 0.8218], ["O", 0.6714, 0.8332, 0.6589], ["O", 0.3317, 0.6506, 0.9603], ["O", 0.1617, 0.2926, 0.6598], ["Sc", 0.3069, 0.9681, 0.6767], ["Hf", 0.9848, 0.0424, 0.8732], ["O", 0.818, 0.6718, 0.9602], ["Hf", 0.5075, 0.1749, 0.9297], ["O", 0.1137, 0.9817, 0.7631], ["O", 0.5139, 0.351, 0.9102], ["O", 0.2363, 0.7941, 0.7041], ["O", 0.7112, 0.4534, 0.8168], ["O", 0.3295, 0.0491, 0.9047], ["Hf", 0.3276, 0.7232, 0.8768], ["O", 0.6429, 0.1322, 0.9041], ["O", 0.3185, 0.3562, 0.8526], ["Sc", 0.0117, 0.6983, 0.8891], ["O", 0.3086, 0.6426, 0.6579], ["Hf", 0.4855, 0.6656, 0.8078], ["O", 0.9666, 0.9832, 0.6613], ["O", 0.7576, 0.9634, 0.8588], ["O", 0.1254, 0.0081, 0.8528], ["O", 0.9507, 0.5713, 0.8514], ["Sc", 0.4982, 0.4996, 0.7389], ["Hf", 0.8142, 0.3191, 0.6816], ["Sc", 0.4885, 0.3719, 0.8234], ["O", 0.523, 0.5196, 0.9595], ["O", 0.5223, 0.0281, 0.9572], ["O", 0.1081, 0.5446, 0.7138], ["O", 0.6624, 0.8332, 0.9588], ["Hf", 0.4459, 0.9387, 0.7905], ["O", 0.1366, 0.1696, 0.8031], ["Hf", 0.8318, 0.6547, 0.8295], ["O", 0.3213, 0.0947, 0.7094], ["Sc", 0.3292, 0.3414, 0.8943], ["O", 0.1263, 0.1721, 0.7116], ["O", 0.526, 0.3555, 0.7123], ["Sc", 0.1523, 0.839, 0.7427], ["Sc", 0.9985, 0.1877, 0.935], ["O", 0.45, 0.9389, 0.866], ["O", 0.0111, 0.8659, 0.9104], ["O", 0.8284, 0.6619, 0.6599], ["Hf", 0.1394, 0.1795, 0.7573], ["O", 0.1377, 0.3591, 0.7633], ["O", 0.854, 0.7745, 0.8654], ["Hf", 0.1425, 0.5109, 0.936], ["O", 0.017, 0.7439, 0.8087], ["O", 0.4815, 0.9795, 0.6571], ["Hf", 0.489, 0.6558, 0.9366], ["O", 0.6542, 0.3358, 0.9576], ["O", 0.532, 0.8113, 0.9053], ["Hf", 0.3225, 0.2714, 0.6901], ["O", 0.827, 0.1425, 0.9592], ["O", 0.0223, 0.2243, 0.8546], ["O", 0.1144, 0.6614, 0.7681], ["O", 0.9767, 0.4799, 0.6569], ["O", 0.6217, 0.6189, 0.8354], ["O", 0.3356, 0.7303, 0.8051], ["O", 0.3468, 0.1604, 0.9582], ["Hf", 0.043, 0.4634, 0.7558], ["O", 0.1705, 0.6638, 0.9077], ["O", 0.8469, 0.5395, 0.9069], ["O", 0.8778, 0.0708, 0.7646]]}, "structure_after_r2scan": {"lattice_angstrom": [[9.567, 5.524, 0.0], [-9.567, 5.524, 0.0], [0.0, 0.0, 45.457]], "sites_fractional": [["Ga", 0.9987, 0.497, 0.6164], ["Ga", 0.1617, 0.8277, 0.6146], ["Ga", 0.996, 0.9955, 0.6198], ["Ga", 0.167, 0.3291, 0.6188], ["Ga", 0.3303, 0.663, 0.6182], ["Ga", 0.3297, 0.1638, 0.6165], ["Ga", 0.4944, 0.4907, 0.6188], ["Ga", 0.6654, 0.8295, 0.6185], ["Ga", 0.4973, 0.9957, 0.6163], ["Ga", 0.6641, 0.3304, 0.6156], ["Ga", 0.833, 0.6662, 0.6181], ["Ga", 0.833, 0.1644, 0.6152], ["N", 0.1652, 0.6621, 0.6024], ["N", 0.3312, 0.9968, 0.6028], ["N", 0.1611, 0.1609, 0.6036], ["N", 0.3318, 0.496, 0.6043], ["N", 0.4983, 0.8287, 0.6036], ["N", 0.4971, 0.3285, 0.6025], ["N", 0.6623, 0.6606, 0.6047], ["N", 0.8317, 0.9963, 0.6034], ["N", 0.6648, 0.1633, 0.6028], ["N", 0.8323, 0.4998, 0.6029], ["N", 0.9954, 0.8323, 0.6032], ["N", 0.002, 0.3315, 0.6032], ["Ga", 0.1669, 0.6657, 0.5599], ["Ga", 0.3334, 0.0001, 0.5599], ["Ga", 0.1651, 0.1656, 0.5607], ["Ga", 0.3331, 0.4992, 0.5609], ["Ga", 0.4999, 0.8323, 0.5606], ["Ga", 0.4995, 0.333, 0.56], ["Ga", 0.6658, 0.6656, 0.5611], ["Ga", 0.8335, 0.9989, 0.5605], ["Ga", 0.6663, 0.1662, 0.5598], ["Ga", 0.8335, 0.5008, 0.5601], ["Ga", 0.9986, 0.8337, 0.5603], ["Ga", 0.0012, 0.3335, 0.5602], ["N", 0.0, 0.5, 0.546], ["N", 0.1667, 0.8333, 0.546], ["N", 0.0, 0.0, 0.546], ["N", 0.1667, 0.3333, 0.546], ["N", 0.3333, 0.6667, 0.546], ["N", 0.3333, 0.1667, 0.546], ["N", 0.5, 0.5, 0.546], ["N", 0.6667, 0.8333, 0.546], ["N", 0.5, 0.0, 0.546], ["N", 0.6667, 0.3333, 0.546], ["N", 0.8333, 0.6667, 0.546], ["N", 0.8333, 0.1667, 0.546], ["Ga", 0.0, 0.5, 0.503], ["Ga", 0.1667, 0.8333, 0.503], ["Ga", 0.0, 0.0, 0.503], ["Ga", 0.1667, 0.3333, 0.503], ["Ga", 0.3333, 0.6667, 0.503], ["Ga", 0.3333, 0.1667, 0.503], ["Ga", 0.5, 0.5, 0.503], ["Ga", 0.6667, 0.8333, 0.503], ["Ga", 0.5, 0.0, 0.503], ["Ga", 0.6667, 0.3333, 0.503], ["Ga", 0.8333, 0.6667, 0.503], ["Ga", 0.8333, 0.1667, 0.503], ["N", 0.1667, 0.6667, 0.4889], ["N", 0.3333, 1.0, 0.4889], ["N", 0.1667, 0.1667, 0.4889], ["N", 0.3333, 0.5, 0.4889], ["N", 0.5, 0.8333, 0.4889], ["N", 0.5, 0.3333, 0.4889], ["N", 0.6667, 0.6667, 0.4889], ["N", 0.8333, 1.0, 0.4889], ["N", 0.6667, 0.1667, 0.4889], ["N", 0.8333, 0.5, 0.4889], ["N", 0.0, 0.8333, 0.4889], ["N", 1.0, 0.3333, 0.4889], ["Ga", 0.1667, 0.6667, 0.4458], ["Ga", 0.3333, 1.0, 0.4458], ["Ga", 0.1667, 0.1667, 0.4458], ["Ga", 0.3333, 0.5, 0.4458], ["Ga", 0.5, 0.8333, 0.4458], ["Ga", 0.5, 0.3333, 0.4458], ["Ga", 0.6667, 0.6667, 0.4458], ["Ga", 0.8333, 1.0, 0.4458], ["Ga", 0.6667, 0.1667, 0.4458], ["Ga", 0.8333, 0.5, 0.4458], ["Ga", 0.0, 0.8333, 0.4458], ["Ga", 1.0, 0.3333, 0.4458], ["N", 0.0, 0.5, 0.4317], ["N", 0.1667, 0.8333, 0.4317], ["N", 0.0, 0.0, 0.4317], ["N", 0.1667, 0.3333, 0.4317], ["N", 0.3333, 0.6667, 0.4317], ["N", 0.3333, 0.1667, 0.4317], ["N", 0.5, 0.5, 0.4317], ["N", 0.6667, 0.8333, 0.4317], ["N", 0.5, 0.0, 0.4317], ["N", 0.6667, 0.3333, 0.4317], ["N", 0.8333, 0.6667, 0.4317], ["N", 0.8333, 0.1667, 0.4317], ["Ga", 0.0, 0.5, 0.3887], ["Ga", 0.1667, 0.8333, 0.3887], ["Ga", 0.0, 0.0, 0.3887], ["Ga", 0.1667, 0.3333, 0.3887], ["Ga", 0.3333, 0.6667, 0.3887], ["Ga", 0.3333, 0.1667, 0.3887], ["Ga", 0.5, 0.5, 0.3887], ["Ga", 0.6667, 0.8333, 0.3887], ["Ga", 0.5, 0.0, 0.3887], ["Ga", 0.6667, 0.3333, 0.3887], ["Ga", 0.8333, 0.6667, 0.3887], ["Ga", 0.8333, 0.1667, 0.3887], ["N", 0.1667, 0.6667, 0.3746], ["N", 0.3333, 1.0, 0.3746], ["N", 0.1667, 0.1667, 0.3746], ["N", 0.3333, 0.5, 0.3746], ["N", 0.5, 0.8333, 0.3746], ["N", 0.5, 0.3333, 0.3746], ["N", 0.6667, 0.6667, 0.3746], ["N", 0.8333, 1.0, 0.3746], ["N", 0.6667, 0.1667, 0.3746], ["N", 0.8333, 0.5, 0.3746], ["N", 0.0, 0.8333, 0.3746], ["N", 1.0, 0.3333, 0.3746], ["H", 0.3333, 1.0, 0.3522], ["H", 0.1667, 0.1667, 0.3522], ["H", 0.3333, 0.5, 0.3522], ["H", 0.5, 0.8333, 0.3522], ["H", 0.6667, 0.6667, 0.3522], ["H", 0.6667, 0.1667, 0.3522], ["H", 0.8333, 0.5, 0.3522], ["H", 0.0, 0.8333, 0.3522], ["H", 1.0, 0.3333, 0.3522], ["Ga", 0.0015, 0.5038, 0.001], ["Ga", 0.1696, 0.8372, 0.9996], ["Ga", 0.0046, 0.0049, 0.0009], ["Ga", 0.1682, 0.3383, 0.9996], ["Ga", 0.3342, 0.6695, 0.0011], ["Ga", 0.3391, 0.1708, 0.9996], ["Ga", 0.5041, 0.5036, 0.0001], ["Ga", 0.6692, 0.8368, 0.0006], ["Ga", 0.5025, 0.0061, 0.9984], ["Ga", 0.6699, 0.3372, 0.9991], ["Ga", 0.8351, 0.6709, 0.0007], ["Ga", 0.8352, 0.1694, 0.9995], ["N", 0.1698, 0.6719, 0.0145], ["N", 0.3379, 0.0043, 0.014], ["N", 0.172, 0.1723, 0.0134], ["N", 0.3361, 0.5022, 0.014], ["N", 0.5024, 0.839, 0.0133], ["N", 0.5037, 0.3371, 0.0137], ["N", 0.6684, 0.671, 0.0148], ["N", 0.8363, 0.0027, 0.0141], ["N", 0.6695, 0.1711, 0.0134], ["N", 0.8336, 0.5031, 0.0139], ["N", 0.0023, 0.837, 0.0142], ["N", 0.0004, 0.3349, 0.0143], ["Ga", 0.1671, 0.6677, 0.0572], ["Ga", 0.3342, 0.0005, 0.0567], ["Ga", 0.1679, 0.1678, 0.0568], ["Ga", 0.3336, 0.4998, 0.057], ["Ga", 0.5003, 0.8346, 0.0567], ["Ga", 0.5005, 0.3337, 0.0568], ["Ga", 0.6668, 0.6672, 0.0573], ["Ga", 0.8337, 0.0004, 0.0571], ["Ga", 0.667, 0.1673, 0.0565], ["Ga", 0.8329, 0.5, 0.057], ["Ga", 0.0004, 0.8336, 0.057], ["Ga", 0.9999, 0.3331, 0.057], ["N", 0.0, 0.5, 0.0712], ["N", 0.1667, 0.8333, 0.0712], ["N", 0.0, 0.0, 0.0712], ["N", 0.1667, 0.3333, 0.0712], ["N", 0.3333, 0.6667, 0.0712], ["N", 0.3333, 0.1667, 0.0712], ["N", 0.5, 0.5, 0.0712], ["N", 0.6667, 0.8333, 0.0712], ["N", 0.5, 0.0, 0.0712], ["N", 0.6667, 0.3333, 0.0712], ["N", 0.8333, 0.6667, 0.0712], ["N", 0.8333, 0.1667, 0.0712], ["Ga", 0.0, 0.5, 0.1143], ["Ga", 0.1667, 0.8333, 0.1143], ["Ga", 0.0, 0.0, 0.1143], ["Ga", 0.1667, 0.3333, 0.1143], ["Ga", 0.3333, 0.6667, 0.1143], ["Ga", 0.3333, 0.1667, 0.1143], ["Ga", 0.5, 0.5, 0.1143], ["Ga", 0.6667, 0.8333, 0.1143], ["Ga", 0.5, 0.0, 0.1143], ["Ga", 0.6667, 0.3333, 0.1143], ["Ga", 0.8333, 0.6667, 0.1143], ["Ga", 0.8333, 0.1667, 0.1143], ["N", 0.1667, 0.6667, 0.1284], ["N", 0.3333, 1.0, 0.1284], ["N", 0.1667, 0.1667, 0.1284], ["N", 0.3333, 0.5, 0.1284], ["N", 0.5, 0.8333, 0.1284], ["N", 0.5, 0.3333, 0.1284], ["N", 0.6667, 0.6667, 0.1284], ["N", 0.8333, 1.0, 0.1284], ["N", 0.6667, 0.1667, 0.1284], ["N", 0.8333, 0.5, 0.1284], ["N", 0.0, 0.8333, 0.1284], ["N", 1.0, 0.3333, 0.1284], ["Ga", 0.1667, 0.6667, 0.1714], ["Ga", 0.3333, 1.0, 0.1714], ["Ga", 0.1667, 0.1667, 0.1714], ["Ga", 0.3333, 0.5, 0.1714], ["Ga", 0.5, 0.8333, 0.1714], ["Ga", 0.5, 0.3333, 0.1714], ["Ga", 0.6667, 0.6667, 0.1714], ["Ga", 0.8333, 1.0, 0.1714], ["Ga", 0.6667, 0.1667, 0.1714], ["Ga", 0.8333, 0.5, 0.1714], ["Ga", 0.0, 0.8333, 0.1714], ["Ga", 1.0, 0.3333, 0.1714], ["N", 0.0, 0.5, 0.1855], ["N", 0.1667, 0.8333, 0.1855], ["N", 0.0, 0.0, 0.1855], ["N", 0.1667, 0.3333, 0.1855], ["N", 0.3333, 0.6667, 0.1855], ["N", 0.3333, 0.1667, 0.1855], ["N", 0.5, 0.5, 0.1855], ["N", 0.6667, 0.8333, 0.1855], ["N", 0.5, 0.0, 0.1855], ["N", 0.6667, 0.3333, 0.1855], ["N", 0.8333, 0.6667, 0.1855], ["N", 0.8333, 0.1667, 0.1855], ["Ga", 0.0, 0.5, 0.2285], ["Ga", 0.1667, 0.8333, 0.2285], ["Ga", 0.0, 0.0, 0.2285], ["Ga", 0.1667, 0.3333, 0.2285], ["Ga", 0.3333, 0.6667, 0.2285], ["Ga", 0.3333, 0.1667, 0.2285], ["Ga", 0.5, 0.5, 0.2285], ["Ga", 0.6667, 0.8333, 0.2285], ["Ga", 0.5, 0.0, 0.2285], ["Ga", 0.6667, 0.3333, 0.2285], ["Ga", 0.8333, 0.6667, 0.2285], ["Ga", 0.8333, 0.1667, 0.2285], ["N", 0.1667, 0.6667, 0.2426], ["N", 0.3333, 1.0, 0.2426], ["N", 0.1667, 0.1667, 0.2426], ["N", 0.3333, 0.5, 0.2426], ["N", 0.5, 0.8333, 0.2426], ["N", 0.5, 0.3333, 0.2426], ["N", 0.6667, 0.6667, 0.2426], ["N", 0.8333, 1.0, 0.2426], ["N", 0.6667, 0.1667, 0.2426], ["N", 0.8333, 0.5, 0.2426], ["N", 0.0, 0.8333, 0.2426], ["N", 1.0, 0.3333, 0.2426], ["H", 0.3333, 1.0, 0.2651], ["H", 0.1667, 0.1667, 0.2651], ["H", 0.3333, 0.5, 0.2651], ["H", 0.5, 0.8333, 0.2651], ["H", 0.6667, 0.6667, 0.2651], ["H", 0.6667, 0.1667, 0.2651], ["H", 0.8333, 0.5, 0.2651], ["H", 0.0, 0.8333, 0.2651], ["H", 1.0, 0.3333, 0.2651], ["O", 0.151, 0.8187, 0.6545], ["Sc", 0.9869, 0.4086, 0.8662], ["O", 0.0174, 0.3565, 0.9081], ["O", 0.853, 0.0052, 0.9109], ["O", 0.8792, 0.8621, 0.8076], ["O", 0.5974, 0.0948, 0.8199], ["O", 0.8025, 0.2863, 0.8452], ["O", 0.9422, 0.2898, 0.7125], ["O", 0.8118, 0.0093, 0.7052], ["O", 0.1756, 0.8672, 0.9603], ["O", 0.5047, 0.8193, 0.7113], ["O", 0.3405, 0.5236, 0.909], ["O", 0.3655, 0.4948, 0.7109], ["Hf", 0.1803, 0.0094, 0.9355], ["O", 0.1953, 0.5513, 0.8531], ["Sc", 0.6683, 0.0054, 0.9337], ["O", 0.8518, 0.3456, 0.7659], ["Sc", 0.4606, 0.1833, 0.7457], ["Hf", 0.6675, 0.095, 0.861], ["O", 0.6685, 0.1511, 0.7051], ["O", 0.2052, 0.7979, 0.8589], ["O", 0.3532, 0.2961, 0.7502], ["O", 0.6206, 0.1281, 0.7653], ["O", 0.32, 0.1528, 0.6567], ["Hf", 0.9952, 0.1659, 0.6825], ["Hf", 0.708, 0.2893, 0.8013], ["Hf", 0.6682, 0.5006, 0.6813], ["O", 0.0145, 0.0172, 0.9592], ["O", 0.6776, 0.3406, 0.6563], ["O", 0.672, 0.6767, 0.9112], ["O", 0.8523, 0.8426, 0.7385], ["Hf", 0.14, 0.6646, 0.8184], ["Hf", 0.3296, 0.0308, 0.8568], ["O", 0.0096, 0.7989, 0.7072], ["O", 0.6028, 0.879, 0.7883], ["Hf", 0.8428, 0.8275, 0.6959], ["O", 0.6656, 0.6454, 0.7066], ["O", 0.6067, 0.659, 0.7721], ["Sc", 0.8524, 0.8454, 0.9361], ["O", 0.4878, 0.4481, 0.6589], ["Hf", 0.6992, 0.5132, 0.9318], ["O", 0.8389, 0.1767, 0.6564], ["Hf", 0.7787, 0.873, 0.7735], ["O", 0.1521, 0.3454, 0.959], ["Hf", 0.3258, 0.65, 0.6999], ["O", 0.8412, 0.498, 0.7022], ["O", 0.3033, 0.9765, 0.8132], ["Sc", 0.1074, 0.9709, 0.8066], ["Hf", 0.6673, 0.7728, 0.8717], ["O", 0.0161, 0.5172, 0.9617], ["Hf", 0.0468, 0.6649, 0.6856], ["O", 0.1399, 0.1652, 0.9056], ["Hf", 0.7895, 0.16, 0.7417], ["O", 0.0678, 0.4623, 0.8061], ["O", 0.4707, 0.2276, 0.8499], ["Hf", 0.6256, 0.961, 0.6838], ["O", 0.5293, 0.2818, 0.7879], ["O", 0.4837, 0.7207, 0.852], ["O", 0.3649, 0.9707, 0.7555], ["O", 0.3764, 0.4764, 0.8029], ["Hf", 0.1829, 0.3623, 0.822], ["O", 0.6756, 0.843, 0.6589], ["O", 0.3372, 0.6541, 0.9603], ["O", 0.1667, 0.3023, 0.6595], ["Sc", 0.3161, 0.9794, 0.677], ["Hf", 0.9901, 0.0504, 0.8725], ["O", 0.8224, 0.6779, 0.9602], ["Hf", 0.5125, 0.182, 0.9299], ["O", 0.1307, 0.9978, 0.763], ["O", 0.5206, 0.3576, 0.9104], ["O", 0.2481, 0.8062, 0.7044], ["O", 0.7228, 0.4697, 0.8171], ["O", 0.335, 0.0592, 0.9047], ["Hf", 0.3377, 0.7366, 0.8767], ["O", 0.647, 0.14, 0.9046], ["O", 0.3275, 0.3668, 0.8527], ["Sc", 0.0234, 0.7073, 0.8898], ["O", 0.3167, 0.6546, 0.6583], ["Hf", 0.497, 0.68, 0.808], ["O", 0.9735, 0.993, 0.6614], ["O", 0.7615, 0.9784, 0.8586], ["O", 0.1355, 0.0217, 0.8526], ["O", 0.9609, 0.5849, 0.8516], ["Sc", 0.5105, 0.5122, 0.7393], ["Hf", 0.8227, 0.3295, 0.6818], ["Sc", 0.5008, 0.386, 0.8237], ["O", 0.5282, 0.5246, 0.9596], ["O", 0.5253, 0.0331, 0.9574], ["O", 0.1204, 0.5566, 0.7139], ["O", 0.6656, 0.8377, 0.9587], ["Hf", 0.4584, 0.9529, 0.7909], ["O", 0.1486, 0.1839, 0.8029], ["Hf", 0.8442, 0.6711, 0.83], ["O", 0.3332, 0.1065, 0.7099], ["Sc", 0.3341, 0.3436, 0.8942], ["O", 0.1362, 0.1829, 0.7115], ["O", 0.537, 0.3668, 0.7126], ["Sc", 0.166, 0.8527, 0.7426], ["Sc", 0.0007, 0.1927, 0.9344], ["O", 0.4601, 0.9513, 0.8658], ["O", 0.0172, 0.871, 0.9108], ["O", 0.8345, 0.6715, 0.6597], ["Hf", 0.1496, 0.1929, 0.7573], ["O", 0.152, 0.3747, 0.7626], ["O", 0.8636, 0.7949, 0.8654], ["Hf", 0.1495, 0.5149, 0.9356], ["O", 0.0266, 0.7565, 0.8085], ["O", 0.49, 0.9892, 0.6573], ["Hf", 0.4934, 0.6585, 0.9364], ["O", 0.66, 0.3429, 0.9577], ["O", 0.5342, 0.8161, 0.9056], ["Hf", 0.3326, 0.2826, 0.6907], ["O", 0.8299, 0.1455, 0.9591], ["O", 0.0315, 0.2358, 0.8542], ["O", 0.1294, 0.6761, 0.7682], ["O", 0.985, 0.4899, 0.6569], ["O", 0.635, 0.6369, 0.8354], ["O", 0.3477, 0.7449, 0.8058], ["O", 0.3507, 0.1666, 0.9585], ["Hf", 0.0555, 0.4771, 0.756], ["O", 0.1784, 0.6694, 0.9076], ["O", 0.8544, 0.5488, 0.9069], ["O", 0.8906, 0.0857, 0.7646]]}, "definitions": "The barrier for holes is the channel's valence edge less the insulator's, and that for electrons is the insulator's conduction edge less the channel's. By our own rule, the glass's valence edge passes over one filled level for every 20 anions, which in oxides usually puts it 0.2 to 0.7 eV under the highest, and with nitrogen can put it further. Its conduction edge passes over up to as many empty levels that are spread over fewer than ten atoms.", "run_times": ["r²SCAN and HSE06 on the channel's crystal (4 atoms): 11 s on 16 vCPUs (Intel Xeon).", "melt, quench and vibrations of the glass with PET-MAD, 6 runs (97 atoms): 1,925 to 2,149 s each on 4 vCPUs (AMD EPYC).", "r²SCAN relaxation of the glass in the DFT code, 6 runs (97 atoms): 108 to 354 s each on 16 vCPUs (AMD EPYC, Intel Xeon).", "levels of the glass in the DFT code, once with HSE06 and twice with dielectric-dependent PBE0, 6 runs (97 atoms): 325 to 1,279 s each on 16 vCPUs (AMD EPYC, Intel Xeon).", "melt and quench of the insulator on the channel with PET-MAD, 10 runs (291 atoms): 1,119 to 1,877 s each on 16 vCPUs (AMD EPYC).", "r²SCAN relaxation of the stack in the DFT code, 10 runs (381 atoms): 433 to 1,023 s each on 16 vCPUs (AMD EPYC, Intel Xeon)."]}